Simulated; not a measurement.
{"formula": "MgTiAl2", "space_group": "P4/mmm", "property": "orbital make-up of the electronic states", "method": {"name": "r²SCAN, with Löwdin's projections of the states", "program": "our DFT code", "known_error": "In our tests on 61 crystals, our DFT code and VASP agreed within 0.05 eV on a centre and 1 point on a share nine times in ten, but another choice of orbitals often changes a share by 10 to 60% of itself, and typically moves a centre by 0.1 eV, or by 0.3 for an early metal's d and 0.7 for a metal's p."}, "notes": ["Our DFT code projects the states on free atoms' orbitals, made orthogonal by Löwdin's method, and our own script averages over energy, so counts and shares are approximate.", "A shell's centre is the mean energy of the middle 80% of its filled states, over all its element's atoms, and its marks are the means around their 10% and 90% points. Its count includes its share of the bonds, so a formally empty shell has one too.", "Energies are from the Fermi level, and states are counted down to −17 eV. A shell may have gaps between its marks, so its centre is a mean and needn't be a level. Weight in a distant band can pull a mark far out, and the centre too.", "Densities of states are of both spins, and are converged to about 5%, except beside narrow peaks and in dips. Those at the Fermi level are averaged over about 0.1 eV, so beside a steep edge they take in its tail.", "The rest of the states lies in shells that aren't named, such as most elements' outer s, or in no orbital, as between the atoms. Most metals' empty p shells aren't projected on, so their neighbours' counts and shares take in part of that weight."], "caution": "The crystal's structure or ground state is in some doubt; see the notes after the results.", "structure": {"cell": {"a": 4.099, "c": 3.998}, "sites": [["Mg", "1a", 0, 0, 0], ["Ti", "1c", 0.5, 0.5, 0], ["Al", "2e", 0, 0.5, 0.5]], "relaxed_in": "r²SCAN", "starting_structure": "a calculated one from the Alexandria database"}, "values": {"filled_shells": {"Ti 3d": {"electrons_per_atom": 3.2, "centre_eV": -1.71, "lower_mark_eV": -4.1, "upper_mark_eV": -0.4}, "Al 3p": {"electrons_per_atom": 2.6, "centre_eV": -3.33, "lower_mark_eV": -6.9, "upper_mark_eV": -1.2}}, "states_at_the_fermi_level_per_eV_per_atom": 0.26, "mean_states_per_eV_per_atom_in_ranges_from_the_fermi_level": {"−1.5 to 0 eV": 0.43, "−0.3 to 0 eV": 0.25, "0 to 0.3 eV": 0.42, "0 to 1.5 eV": 0.8}, "shares_at_the_fermi_level_percent": {"Ti 3d": 65, "Al 3p": 19, "the rest": 16}, "states_at_the_fermi_level_per_eV_per_atom_of_its_element": {"Ti 3d": 0.68, "Al 3p": 0.1}}, "ground_state": {"method": "r²SCAN", "program": "our DFT code", "energy_above_hull_meV_per_atom": 83, "magnetic_order": "antiferromagnetic"}, "notes_on_the_results": {"notes": ["Within 1.5 eV of the Fermi level the density of states, per eV and atom and averaged over about 0.1 eV, is highest (1.37) at +1.25 eV. Within 1.5 eV of the Fermi level it is lowest (0.23) at −0.05 eV.", "The remaining notes are on the crystal's structure and ground state.", "Only some starts reach its moments, and DFT often gives such a metal moments that the real one lacks, so this one's may not be real."]}, "run_times": {"this_property": ["Our DFT code, r²SCAN single point with density of states (8 atoms, 324 k-points, 2,448-point k-mesh for the density of states, spin-polarised): 21 s on 16 vCPUs (AMD EPYC)."]}}